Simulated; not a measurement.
{"formula": "Cu4GeS4", "space_group": "P2_1/c", "property": "spin–orbit splittings at the band edges", "method": {"name": "r²SCAN with spin–orbit coupling", "program": "dft", "known_error": "In our tests on 11 semiconductors with no atom heavier than tellurium, r²SCAN's split-off energies were typically 5% under the measured ones (in Carrier and Wei, arXiv:cond-mat/0403409), while its gaps are usually too narrow, and its spin splittings have had only one test against measurement (Sakano et al., arXiv:1205.3005)."}, "notes": ["The bands, and so the gap, were made self-consistent with spin–orbit coupling, with no atom moved.", "The crystal has an inversion, which with time reversal keeps every level twofold, so no band's spins are split.", "The remaining notes are on the crystal's structure and ground state.", "r²SCAN puts Cu's and Ag's filled d levels too high, so such a compound's gap is typically 0.6 to 1.1 eV too narrow, and can close."], "structure": {"cell": {"a": 9.756, "b": 13.091, "c": 9.962, "beta": 100.54}, "sites": [["Cu", "4e", 0.0667, 0.1591, 0.0687], ["Cu", "4e", 0.1668, 0.1371, 0.4253], ["Cu", "4e", 0.1817, 0.6564, 0.1787], ["Cu", "4e", 0.2347, 0.5889, 0.4955], ["Cu", "4e", 0.3011, 0.1581, 0.8187], ["Cu", "4e", 0.3402, 0.6825, 0.7208], ["Cu", "4e", 0.3867, 0.0469, 0.5295], ["Cu", "4e", 0.417, 0.6859, 0.9877], ["Ge", "4e", 0.0514, 0.5871, 0.8081], ["Ge", "4e", 0.4389, 0.0873, 0.1828], ["S", "4e", 0.0036, 0.0772, 0.2524], ["S", "4e", 0.1061, 0.6743, 0.6258], ["S", "4e", 0.127, 0.1751, 0.6334], ["S", "4e", 0.2339, 0.5844, 0.9891], ["S", "4e", 0.2576, 0.0825, 0.0093], ["S", "4e", 0.3688, 0.6701, 0.3626], ["S", "4e", 0.3813, 0.1746, 0.3652], ["S", "4e", 0.4868, 0.0711, 0.7474]], "relaxed_in": "r²SCAN", "starting_structure": "a calculated one from the Materials Project"}, "values": {"r²SCAN_gap_without_the_coupling_eV": 0.55, "r²SCAN_gap_with_the_coupling_eV": 0.54, "valence_top_at": "Γ", "conduction_bottom_at": "Γ", "valence_spin_splitting_meV": 0, "valence_spin_splitting_coefficient_α_eV_Å": 0, "conduction_spin_splitting_meV": 0, "conduction_spin_splitting_coefficient_α_eV_Å": 0}, "ground_state": {"method": "r²SCAN", "program": "dft", "energy_above_hull_meV_per_atom": 55, "magnetic_order": "none"}, "notes_on_the_results": {"notes": ["Without the coupling, neither edge is a threefold level that lies clear of the other bands, so no split-off energy is given."]}, "run_times": {"this_property": ["r²SCAN+SOC single point with band energies (72 atoms, 12 k-points, with a search for the band edges over many further k-points): 1.7 min on 16 vCPUs (AMD EPYC)."]}}